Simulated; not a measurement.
{"formula": "Y4B3C4", "space_group": "P-1", "property": "Bader charges", "method": {"name": "r²SCAN, with Bader's analysis of the density", "program": "our DFT code", "known_error": "In our tests on over 100 crystals, our DFT code's and VASP's mean charges of an element differed by 0.01 e in the median, and by about 0.3 e at most, in perchlorates, where our DFT code's match a calculation with all the electrons."}, "notes": ["Sites are numbered by element in the order of the structure's list, and are given only where an element's atoms differ by 0.05 e or more.", "A Bader charge is not an oxidation state: in a salt it's usually smaller, and in an alloy it also counts how the atoms share the space.", "Our own script averages the atoms' charges, and gives any maximum of the density on a bond between two like atoms of a non-metal or metalloid to those atoms.", "Electrons between the atoms, as in an electride, count as an atom's unless the density has a maximum there."], "structure": {"cell": {"a": 3.571, "b": 3.604, "c": 11.995, "alpha": 92.61, "beta": 97.17, "gamma": 90.2}, "sites": [["Y", "2i", 0.2257, 0.9778, 0.3487], ["Y", "2i", 0.3685, 0.5506, 0.8621], ["B", "1a", 0, 0, 0], ["B", "2i", 0.1966, 0.5071, 0.5469], ["C", "2i", 0.1263, 0.9406, 0.1185], ["C", "2i", 0.2803, 0.5254, 0.6702]], "relaxed_in": "r²SCAN", "starting_structure": "a calculated one from the Open Quantum Materials Database"}, "values": {"mean_charges_e": {"Y": 1.86, "B": 0.76, "C": -2.44}, "charges_of_unlike_sites_e": {"B1": 1.58, "B2": 0.36}, "mean_basin_volumes_Å3": {"Y": 14.0, "B": 8.3, "C": 18.1}}, "ground_state": {"method": "r²SCAN", "program": "our DFT code", "energy_above_hull_meV_per_atom": 0, "magnetic_order": "none"}, "run_times": {"this_property": ["Our DFT code, r²SCAN single point with Bader charges (11 atoms, 616 k-points): 11 s on 16 vCPUs (AMD EPYC)."]}}